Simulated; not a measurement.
{"formula": "Ag2Al2Te3Se", "space_group": "C2", "property": "point defect", "of": {"defect": "Al vacancy"}, "method": {"name": "HSE06 supercell at one k-point, with the atoms held where r²SCAN+rVV10 left them after a search in PBEsol, and corrected for its size", "program": "VASP 6.6.1, with our DFT code for the band gap and the permittivities, and pydefect 0.10.1 for the correction", "known_error": "This sort of defect wasn't checked systematically, but donors' levels deeper than 0.1 eV were 0.3 eV from measured ones on average, and anion vacancies' 0.5 eV."}, "notes": ["Charges from +3 to −3 were calculated, in a supercell of 48 atoms whose images lie 11.6 Å apart. There, at one mean-value k-point, away from Γ, VASP relaxed 49 defect structures with PBEsol, and then, with r²SCAN+rVV10, the best at each charge that the defect held. A relaxation stops, often at its first step in the second functional, once it is predicted to gain under 4 meV more in the first or 8 meV in the second, and that gain is counted. One that runs out of steps may have up to 50 meV left. The size correction (after Kumagai and Oba) uses a static permittivity of 9.1 to 9.4 by axis.", "Only the nearest neighbours are listed, so longer bonds may be left out.", "The remaining notes are on the crystal's structure and ground state.", "r²SCAN+rVV10 puts Cu's and Ag's filled d levels too high, so such a compound's gap is typically 0.6 to 1.1 eV too narrow, and can close.", "With spin–orbit coupling a gap in r²SCAN+rVV10 is usually too narrow, so it needn't be nearer the real one than the gap without."], "caution": "Some of these results are doubtful; see the notes after them.", "values": {"host_band_gap_eV": 2.07, "stable_charges": [1, 0, -1, -2, -3], "transition_levels": [{"charges": "+1/0", "above_valence_band_eV": 0.04, "below_conduction_band_eV": 2.02}, {"charges": "0/-1", "above_valence_band_eV": 0.48, "below_conduction_band_eV": 1.59}, {"charges": "-1/-2", "above_valence_band_eV": 1.02, "below_conduction_band_eV": 1.04}, {"charges": "-2/-3", "above_valence_band_eV": 1.32, "below_conduction_band_eV": 0.75}]}, "structure": {"cell": {"a": 13.175, "b": 6.289, "c": 6.218, "beta": 117.11}, "sites": [["Ag", "4c", 0.1188, 0, 0.8582], ["Al", "4c", 0.1205, 0.4774, 0.3822], ["Te", "2a", 0, 0.7102, 0], ["Te", "4c", 0.25, 0.7346, 0.7307], ["Se", "2b", 0, 0.27, 0.5]], "relaxed_in": "r²SCAN+rVV10", "starting_structure": "a calculated one from the Open Quantum Materials Database"}, "ground_state": {"method": "r²SCAN+rVV10", "program": "our DFT code", "energy_above_hull_meV_per_atom": 15, "magnetic_order": "none"}, "notes_on_the_results": {"notes": ["VASP then ran HSE06 on seven of the defect's structures and on the perfect cell, with the atoms held. Those are the states that were stable in r²SCAN or might become so, and the hybrid hasn't tested any other charge. The valence-band top is the perfect cell's highest level, moved by r²SCAN's step from its k-point to the true top, and the gap of 2.1 eV is HSE06's by our DFT code. These values leave out spin–orbit coupling, which narrows the ground state's gap by 0.13 eV.", "As the Fermi level rises through the gap, the defect's charge goes from +1 to 0, then −1, then −2, then −3. (+1/0) lies 0.04 eV above the valence-band top and 2.02 eV below the conduction-band bottom. (0/−1) lies 0.48 eV above the valence-band top and 1.59 eV below the conduction-band bottom. (−1/−2) lies 1.02 eV above the valence-band top and 1.04 eV below the conduction-band bottom. (−2/−3) lies 1.32 eV above the valence-band top and 0.75 eV below the conduction-band bottom.", "Counting from the valence-band top, the study from r²SCAN+rVV10's energies, in the same gap, has (0/−1) at 0.64 eV; (−1/−2) at 0.85 eV; (−2/−3) at 1.44 eV. Not all of that study's levels are settled.", "At a charge of −3, its nearest Se (at first 2.41 Å away) moves about 0.1 Å inwards, and its 3 nearest Te (at first 2.62 Å away) move about 0.2 Å inwards. At a charge of −2, with one unpaired electron and 58% of the atoms' spin on two Te, its nearest Se (at first 2.41 Å away) moves about 0.1 Å inwards, and its 3 nearest Te (at first 2.62 Å away) move about 0.25 Å inwards. At a charge of −1, its nearest Se (at first 2.41 Å away) moves about 0.1 Å inwards, and its 3 nearest Te (at first 2.62 Å away) move by 0.1 to 0.6 Å inwards, and two Te have formed a bond of 2.95 Å. At a charge of 0, with one unpaired electron and 35% of the atoms' spin on one Te, its nearest Se (at first 2.41 Å away) moves about 0.1 Å inwards, and its 3 nearest Te (at first 2.62 Å away) move by 0.2 to 0.6 Å inwards, and two Te have formed a bond of 2.94 Å. At a charge of +1, one Te atom nearby moves 1.6 Å towards the site, and then has 2 Te at 2.88 to 2.92 Å, 1 Al at 2.89 Å and 1 Se at 3.45 Å.", "At a charge of +1 at least one starting structure didn't settle, or rearranged the whole cell, and is left out. At a charge of −1 or above, the vacancy's holes can bond the anions around it in many ways. So further starting structures brought those anions together, or moved one towards the empty site. The most promising new structures, if any, were also relaxed in r²SCAN+rVV10, and count where it finds them clearly lower. A still lower one isn't ruled out.", "The level (+1/0) lies so near the valence-band top that the charge +1 may not be stable."]}, "run_times": {"this_property": ["Our DFT code, r²SCAN single point, 2 runs (8 atoms): 12 s (48 k-points) and 15 s (180 k-points) on 4 vCPUs (AMD EPYC).", "Our DFT code, r²SCAN single point with band energies, 3 runs (8 atoms): from 7 s (48 k-points, bands at 5 k-points) to 23 s (75 k-points, bands at 4 k-points) on 4 vCPUs, summing to 46 s.", "Our DFT code, HSE06 single point with band energies (8 atoms, 50 k-points, bands at 3 k-points): 1.7 min on 16 vCPUs (AMD EPYC).", "Our DFT code, r²SCAN DFPT Γ-point phonons, permittivity and Born charges with their ground state (8 atoms, 72 k-points, 6×6×6 k-mesh for the density and further k-points of its own for the field's response): 6 s on one H100 GPU.", "pydefect, finite-size charge corrections, 63 runs: 2 to 3 s each on 4 vCPUs, summing to 2.5 min.", "Its runs, timed or not, include those on the perfect crystal, and the semilocal search for the defect's structures."]}}